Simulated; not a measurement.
{"formula": "ScZr3", "space_group": "Pmm2", "property": "optical response and colour of a metal", "method": {"name": "r²SCAN", "program": "dft", "known_error": "In our tests on 21 metals, its reflectance near 633 nm missed the measured one by 4 percentage points in the median, but by 19 to 28 in copper, TiN and AuAl₂, and in an earlier test by 38 in VN."}, "notes": ["The spectrum is that of independent particles, without local fields or spin–orbit coupling. The free electrons' damping isn't calculated, but taken as 0.1 eV. The transitions between bands are smeared by 0.1 eV, and their lifetimes, which would smooth peaks and dips, are left out.", "A reflectance is a flat surface's at normal incidence, and the colour is that of its mirror reflection in daylight. They and ε are means over polarisations. The film is free-standing and has that mean ε, and the sunlight is AM1.5G. The sphere is far smaller than the wavelength, and a value for a range is a mean over photon energy.", "The lowest plasmon is taken as the first energy at which ε₁ rises through zero with an ε₂ under 2, or under 5 if that zero is sharp. The strongest peak of energy loss can lie far higher."], "caution": "The crystal's structure or ground state is in some doubt; see the notes after the results.", "structure": {"cell": {"a": 3.258, "b": 5.121, "c": 5.666}, "sites": [["Sc", "1a", 0, 0, 0], ["Zr", "1b", 0, 0.5, 0.3296], ["Zr", "1c", 0.5, 0, 0.4957], ["Zr", "1d", 0.5, 0.5, 0.8265]], "relaxed_in": "r²SCAN", "starting_structure": "a calculated one from the Alexandria database"}, "values": {"unscreened_plasma_energy_of_free_electrons_eV": 3.04, "least_unscreened_plasma_energy_over_polarisations_eV": 2.39, "polarisation_of_plasmon_and_onset": "along a", "lowest_plasmon_eV": 7.23, "interband_onset_eV": null, "reflectance_percent": {"450 nm": 59, "550 nm": 61, "633 nm": 59, "650 nm": 58}, "permittivity_at_633_nm": {"ε1": 0.36, "ε2": 27}, "interband_ε2": {"0.5 eV": 64, "0.75 eV": 57, "1 eV": 42, "1.25 eV": 36, "1.5 eV": 28, "2 eV": 27, "3 eV": 15, "5 eV": 7.3}, "colour_CIELAB": {"L*": 82, "a*": -1, "b*": 2, "C*": 2}, "sunlight_absorbed_by_an_opaque_piece_percent": 39, "daylight_through_a_10_nm_film_percent": 17, "width_of_hyperbolic_range_eV": 0.0, "absorption_of_a_small_sphere_in_water_um2_per_um3": {"400 to 700 nm": 13, "700 to 1350 nm": 4.5}, "mean_interband_ε2_from_800_to_2500_nm": 44}, "ground_state": {"method": "r²SCAN", "program": "dft", "energy_above_hull_meV_per_atom": 17, "magnetic_order": "none"}, "notes_on_the_results": {"notes": ["The free electrons' plasma energy is 3.04 eV (3.4 along a, 2.4 along b and 3.2 along c). The plasmon is given for light polarised along a, where the crystal conducts best. That polarisation's ε₁ first rises through zero at 0.57 eV, but with an ε₂ of 49 that is too damped to count as a plasmon. The lowest zero that is sharp, or has little loss, is the plasmon at 7.23 eV. By axis, the lowest plasmons are: 7.23 eV (a zero at 0.57 eV is too damped) along a, none under 8 eV (a zero at 0.11 eV is too damped) along b and 7.20 eV (a zero at 0.57 eV is too damped) along c.", "For light polarised along a, the ε₂ of the transitions between bands is already over 1 at 0.3 eV, the lowest energy that is looked at, so no onset is given. A clear window, in which it stays under 1 just above the plasmon, is looked for only where the plasmon lies under 5 eV.", "At 633 nm, by axis, ε is 8.3 + 24i along a, −14 + 30i along b and 6.9 + 26i along c. Depending on the polarisation, it reflects 53% along a, 69% along b and 55% along c, a contrast of 17 points by the unrounded values.", "The absorption of a small sphere of it in water has no strong, clear peak between 0.5 and 5 eV, but rises to 73 μm² per μm³ by 5 eV. The sphere's plasmon needs ε₁ near −3.5 and a small ε₂.", "From 0.69 eV to 2.16 eV, ε₁ is negative for one polarisation and positive for another, and that is the widest of several such stretches. But to count as hyperbolic it has to be larger in size than ε₂ in both, and no such range is 0.05 eV wide. Within that stretch it comes nearest at 1.96 eV, where ε is 8.3 + 24i along a, −14 + 30i along b and 6.9 + 26i along c.", "The remaining notes are on the crystal's structure and ground state.", "Another structure of this formula, one from the Materials Project in space group P6_3/mmc, lies 10 meV per atom below the crystal."]}, "run_times": {"this_property": ["r²SCAN single point with independent-particle optics (4 atoms, 616 k-points, 308-point k-mesh for the optics, 72 bands, k·p interpolation between the k-points): 57 s on 4 vCPUs (Intel Xeon)."]}}